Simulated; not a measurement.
{"formula": "Sr2PtGa2", "space_group": "C2/m", "property": "Bader charges", "method": {"name": "r²SCAN, with Bader's analysis of the density", "program": "our DFT code", "known_error": "In our tests on over 100 crystals, our DFT code's and VASP's mean charges of an element differed by 0.01 e in the median, and by about 0.3 e at most, in perchlorates, where our DFT code's match a calculation with all the electrons."}, "notes": ["Sites are numbered by element in the order of the structure's list, and are given only where an element's atoms differ by 0.05 e or more.", "A Bader charge is not an oxidation state: in a salt it's usually smaller, and in an alloy it also counts how the atoms share the space.", "Our own script averages the atoms' charges, and gives any maximum of the density on a bond between two like atoms of a non-metal or metalloid to those atoms.", "Electrons between the atoms, as in an electride, count as an atom's unless the density has a maximum there.", "The values leave out spin–orbit coupling."], "structure": {"cell": {"a": 11.91, "b": 4.215, "c": 11.726, "beta": 114.39}, "sites": [["Sr", "4i", 0.1024, 0, 0.3874], ["Sr", "4i", 0.2865, 0, 0.8571], ["Pt", "4i", 0.436, 0, 0.1901], ["Ga", "4i", 0.0345, 0, 0.9118], ["Ga", "4i", 0.3936, 0, 0.3871]], "relaxed_in": "r²SCAN", "starting_structure": "a calculated one from the Alexandria database"}, "values": {"mean_charges_e": {"Sr": 1.35, "Pt": -1.55, "Ga": -0.57}, "charges_of_unlike_sites_e": {"Sr1": 1.3, "Sr2": 1.39, "Ga1": -0.26, "Ga2": -0.88}, "mean_basin_volumes_Å3": {"Sr": 21.1, "Pt": 32.9, "Ga": 29.5}}, "ground_state": {"method": "r²SCAN", "program": "our DFT code", "energy_above_hull_meV_per_atom": 55, "magnetic_order": "none"}, "run_times": {"this_property": ["Our DFT code, r²SCAN single point with Bader charges (10 atoms, 400 k-points): 22 s on 16 vCPUs (AMD EPYC)."]}}